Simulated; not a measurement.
{"formula": "RbAcCr2O8", "space_group": "P-3m1", "property": "Bader charges", "method": {"name": "r²SCAN, with Bader's analysis of the density", "program": "our DFT code", "known_error": "In our tests on over 100 crystals, our DFT code's and VASP's mean charges of an element differed by 0.01 e in the median, and by about 0.3 e at most, in perchlorates, where our DFT code's match a calculation with all the electrons."}, "notes": ["Sites are numbered by element in the order of the structure's list, and are given only where an element's atoms differ by 0.05 e or more.", "A Bader charge is not an oxidation state: in a salt it's usually smaller, and in an alloy it also counts how the atoms share the space.", "Our own script averages the atoms' charges, and gives any maximum of the density on a bond between two like atoms of a non-metal or metalloid to those atoms.", "The values leave out spin–orbit coupling.", "The remaining notes are on the crystal's structure and ground state.", "In a chromate or an alkali metal's vanadate, the gap in r²SCAN can be too wide, as four were by 15 to 23% in our tests."], "structure": {"cell": {"a": 5.917, "c": 8.115}, "sites": [["Rb", "1a", 0, 0, 0], ["Cr", "2d", "1/3", "2/3", 0.2297], ["Ac", "1b", 0, 0, 0.5], ["O", "2d", "1/3", "2/3", 0.0334], ["O", "6i", 0.1811, 0.8189, 0.2982]], "relaxed_in": "r²SCAN", "starting_structure": "a calculated one from the Alexandria database"}, "values": {"mean_charges_e": {"Rb": 0.91, "Cr": 2.21, "Ac": 2.43, "O": -0.97}, "charges_of_unlike_sites_e": {"O1": -0.79, "O2": -1.03}, "mean_basin_volumes_Å3": {"Rb": 27.2, "Cr": 7.4, "Ac": 23.7, "O": 19.6}}, "ground_state": {"method": "r²SCAN", "program": "our DFT code", "energy_above_hull_meV_per_atom": 20, "magnetic_order": "none"}, "notes_on_the_results": {"notes": ["The basins leave out 9% of the cell, where the density is under 0.001 electrons per bohr³."]}, "run_times": {"this_property": ["Our DFT code, r²SCAN single point with Bader charges (12 atoms, 240 k-points): 36 s on 4 vCPUs (Intel Xeon)."]}}